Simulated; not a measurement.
{"formula": "YScO3", "space_group": "P6_3cm", "property": "point defect", "of": {"defect": "Y on Sc's site"}, "method": {"name": "DD-RSH-CAM supercell at one k-point, with the atoms held where r²SCAN left them after a search in PBEsol, and corrected for its size", "program": "VASP 6.6.1, with our DFT code for the band gap and the permittivities, and pydefect 0.10.1 for the correction"}, "notes": ["Charges from +2 to −2 were calculated, in a supercell of 90 atoms whose images lie 10.7 Å apart. There, at one mean-value k-point, away from Γ, VASP relaxed 17 defect structures with PBEsol, and then, with r²SCAN, the best at each charge that the defect held. A relaxation stops, often at its first step in the second functional, once it is predicted to gain under 4 meV more in the first or 8 meV in the second, and that gain is counted. One that runs out of steps may have up to 50 meV left. The size correction (after Kumagai and Oba) uses a static permittivity of 13.2 to 19.0 by axis.", "An electron that might trap itself beside it wasn't sought. This Y has no valence electron left to give once the defect's charge is 0, so at +2 the further holes are on the host's atoms. Only the nearest neighbours are listed, so longer bonds may be left out.", "In our tests on nine oxides of Zn, Cd or main-group metals, DD-RSH-CAM's gap was always wider than the measured one, by 0.7 eV on average. So this gap may be too wide, and levels may lie nearer one edge or both than is given.", "The remaining notes are on the crystal's structure and ground state.", "The gap in r²SCAN is typically 20 to 30% too narrow, by our tests."], "caution": "Some of these results are doubtful; see the notes after them.", "structure": {"cell": {"a": 6.168, "c": 12.178}, "sites": [["Y", "2a", 0, 0, 0], ["Y", "4b", "1/3", "2/3", 0.0382], ["Sc", "6c", 0.3337, 0, 0.2726], ["O", "2a", 0, 0, 0.2979], ["O", "4b", "1/3", "2/3", 0.2532], ["O", "6c", 0.3081, 0, 0.105], ["O", "6c", 0.3588, 0, 0.4392]], "relaxed_in": "r²SCAN", "starting_structure": "a calculated one from the Materials Project"}, "values": {"host_band_gap_eV": 6.45, "stable_charges": null, "transition_levels": [{"charges": "+2/+1", "above_valence_band_eV": null, "below_conduction_band_eV": null}, {"charges": "+1/0", "above_valence_band_eV": null, "below_conduction_band_eV": null}, {"charges": "0/-1", "above_valence_band_eV": null, "below_conduction_band_eV": null}]}, "ground_state": {"method": "r²SCAN", "program": "our DFT code", "energy_above_hull_meV_per_atom": 24, "magnetic_order": "none"}, "notes_on_the_results": {"notes": ["VASP then ran DD-RSH-CAM on five of the defect's structures and on the perfect cell, with the atoms held. Those are the states that were stable in r²SCAN or might become so, and the hybrid hasn't tested any other charge. The valence-band top is the perfect cell's highest level, moved by r²SCAN's step from its k-point to the true top, and the gap of 6.4 eV is DD-RSH-CAM's by our DFT code. DD-RSH-CAM's share of exact exchange falls from 100% at short range to 25% at long range, which is the inverse of the crystal's electronic permittivity, and is half way between at 0.3 Å.", "The study in r²SCAN has these doubts. At a charge of −2, but for the move of the conduction-band bottom to HSE06's, electrons are bound hardly more deeply than in the perfect crystal, if at all, and may lie on the host. So that charge isn't counted. At a charge of −1, but for the move of the conduction-band bottom to HSE06's, electrons are bound hardly more deeply than in the perfect crystal, if at all, and may lie on the host. So that charge isn't counted. A hole traps itself beside it by 0.53 eV, and in the perfect crystal by 0.38 eV, so the defect hardly binds it, and the energy and levels at a charge of +1 aren't counted. Whether a charge more negative than 0 is stable isn't known, since that turns on an energy that this method can't give. The hybrid ran only on its structures, so a level beside a charge of +1, −1 and −2 isn't settled here either.", "As the Fermi level rises through the gap, the defect's charge seems to go from +2 to +1, then 0, then −1. (+2/+1) isn't settled, and came out 0.80 eV above the valence-band top and 5.65 eV below the conduction-band bottom. (+1/0) isn't settled, and came out 1.21 eV above the valence-band top and 5.24 eV below the conduction-band bottom. (0/−1) isn't settled, and came out 5.88 eV above the valence-band top and 0.57 eV below the conduction-band bottom.", "Counting from the valence-band top, the study from r²SCAN's energies, in HSE06's gap of 4.9 eV, has (+1/0) at 0.53 eV; (0/−1) at 4.61 eV; (−1/−2) at 4.84 eV. That puts (+1/0) 4.35 eV, (0/−1) 0.27 eV and (−1/−2) 0.03 eV below HSE06's conduction-band bottom. That study's energy at a charge of +1 isn't plain r²SCAN's, whose self-interaction tends to spread a carrier. The trapped hole's energy is taken from its orbital, as calculated in the same structure without that carrier. Not all of that study's levels are settled.", "At a charge of 0, it has 5 O at 2.15 to 2.19 Å, where Sc had 5 O at 2.03 to 2.08 Å. At a charge of −1, with one unpaired electron and 74% of the atoms' spin on five Sc and one Y, it has 5 O at 2.16 to 2.21 Å, where Sc had 5 O at 2.03 to 2.08 Å. At a charge of +1, with one unpaired electron and 66% of the atoms' spin on one O, it has 5 O at 2.12 to 2.23 Å, where Sc had 5 O at 2.03 to 2.08 Å. At a charge of +2, it has 5 O at 2.04 to 2.25 Å, where Sc had 5 O at 2.03 to 2.08 Å, and lies 0.5 Å off the site, and one O atom has moved 1.1 Å off its site, and two O have formed a bond of 1.52 Å.", "At a charge of +2, DD-RSH-CAM leaves a force of 1.4 eV/Å, net of any in the perfect cell, on an atom, so that state might gain up to some tenths of an eV by relaxing. With self-interaction taken out, the study in r²SCAN traps a hole 0.53 eV from the valence-band top, at a charge of +1. Methods can differ by half an eV or more on such a carrier, even on one structure.", "The remaining notes are on the crystal's structure and ground state.", "Another structure of this formula, one from the Materials Project in space group Pnma, lies 9 meV per atom below the crystal."], "on_the_method": {"known_error": "This sort of defect wasn't checked systematically, but donors' levels deeper than 0.1 eV were 0.4 eV from measured ones on average, and anion vacancies' 0.2 eV."}}, "run_times": {"this_property": ["Our DFT code, r²SCAN DFPT permittivity and Born charges with their ground state (30 atoms, 32 k-points, further k-points of its own for the field's response): 19 s on 16 vCPUs (AMD EPYC).", "Our DFT code, RPA@r²SCAN dielectric matrix at one q-point with its ground state (30 atoms, 4 k-points, 1,674 empty bands, 150 eV screening cutoff): 69 s on 16 vCPUs (AMD EPYC).", "Our DFT code, DD-RSH-CAM single point (30 atoms, 18 k-points): 83 s on 16 vCPUs (AMD EPYC).", "Our DFT code, DD-RSH-CAM's screened stand-in single point with band energies (30 atoms, 18 k-points, bands at 1 k-point): 2.1 min on 16 vCPUs (AMD EPYC).", "Our DFT code, r²SCAN single point (30 atoms, 32 k-points): 16 s on 4 vCPUs (AMD EPYC).", "Our DFT code, HSE06 single point with band energies (30 atoms, 18 k-points, bands at 1 k-point): 80 s on 16 vCPUs (AMD EPYC).", "Our DFT code, r²SCAN single point with band energies (30 atoms, 75 k-points, bands at 4 k-points): 20 s on 4 vCPUs (AMD EPYC).", "Our DFT code, r²SCAN DFPT Γ-point phonons, permittivity and Born charges with their ground state (30 atoms, 32 k-points, further k-points of its own for the field's response): 98 s on 16 vCPUs (AMD EPYC).", "pydefect, finite-size charge corrections, 25 runs: 2 to 5 s each on 4 vCPUs, summing to 67 s.", "Its runs, timed or not, include those on the perfect crystal, and the semilocal search for the defect's structures."]}}